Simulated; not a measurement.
{"material": "amorphous Tm₀.₉Zn₀.₁O₁.₄₅ on Ge", "family": "amorphous insulators on silicon, germanium and other cubic channels", "design": {"channel": "Ge", "host": "Tm", "guest": "Zn", "share": 0.1, "nitrogen": 0}, "what": "one periodic stack of partly crystallised Tm₀.₉Zn₀.₁O₁.₄₅ and Ge(001), with two interfaces", "formula": "Tm46Zn5Ge88O90", "method": "A stack is periodic, with two abrupt interfaces on Ge(001), and has no native oxide, interlayer, hydrogen or fixed charge. The insulator has just enough extra anions to take the electrons of the faces' cut bonds. The insulator was melted and quenched between the faces by the learned potential PET-MAD, with every mass set to 25 u, under restraints that keep the channel whole, its back bonds free of anions, the anions apart and the film unpolarised. Then r²SCAN relaxed it for up to about eight steps at one k-point, with the channel's inner planes held, and lined up the two sides by the potentials at their atoms. The insulator's edges are medians over 6 cells of the glass alone, which PET-MAD quenched and r²SCAN relaxed. They are from PBE0 with 1/ε∞ of exact exchange, in one snapshot of PET-MAD's zero-point and 300 K vibrations. The channel's edges are HSE06's at r²SCAN's lattice, with the valence edge raised as spin–orbit coupling raises r²SCAN's. The code is our DFT code, but for the channel's lattice and spin–orbit shift and the glass's ε∞, which are VASP's.", "check_against_measurements": {"summary": "This method failed its check, against internal photoemission from one group on 12 channels and photoemission from seven groups on silicon. Between channels, a change in the insulator's conduction edge over the channel's valence edge was 0.68 eV off (root mean square), where 0.5 was allowed and predicting no change gives 0.70. A change of insulator was 0.69 eV off for electrons, against 0.64, and 0.87 for holes, against 0.92. Without silica, both were about twice as far off as predicting no change. Against internal photoemission, the conduction edges of insulators other than silica lay 0.5 eV too low on silicon, on average, and 0.5 eV too high on germanium. Barriers for holes were 0.7 eV too high on average, and Al₂O₃'s and HfO₂'s on silicon 0.9 to 2.3 eV too high. Nine of the alloy channels weren't compared, SiGe among them. The channel's gap, which the barrier for electrons subtracts, is unchecked, as are the density, the permittivity and the bonds.", "properties": {}}, "known_limit": "Where our DFT code holds a lanthanide's 4f shell in the core, it uses pslibrary's PAW files with an added f projector. That projector was set by agreement with VASP, so a repeat in VASP isn't wholly independent.", "caveats": ["The potential feels no long-range field, and it sets where the ions near the interface end up, and so the interface's dipole. Melting eight pairs again in r²SCAN moved their mean barriers by up to 0.7 eV, and the standard errors leave that out.", "A stack has a gap if r²SCAN gives it over 0.3 eV at its one k-point. The others are averaged in, and the mean is unsound if they are the majority.", "The learned potential treated Tm as Lu. DFT has Tm with its 4f shell in the core, so the edges leave out any 4f levels.", "By our own rule, a cell is partly crystallised if its cations' strongest Bragg peak is over half a perfect crystal's. Glassy ones have 0.15 to 0.4 of it, and some lie between.", "The hybrid's gaps of these glasses can miss those of real films by about 2 eV either way. Silica's is 9.9 eV against a measured 8.9 (Afanas'ev and Stesmans, 2000)."], "this_stack": {"electron_barrier_ev": 2.838, "hole_barrier_ev": 1.925, "r2scan_gap_at_one_k_point_ev": 0.832}, "mean_of_all_stacks": {"electron_barrier_ev": 2.531, "hole_barrier_ev": 2.23, "percent_with_a_gap": 90.0}, "partly_crystallised": true, "strongest_bragg_peak_of_the_cations": 0.549, "mean_atom_of_the_channel_faces": {"bonds_to_insulator_anions": 2.0, "bonds_to_insulator_cations": 0.0, "bonds_along_the_face": 0.0, "share_with_under_four_bonds": 0.0}, "largest_force_left_ev_angstrom": 0.096, "quench_ps": 14.4, "structure_from_learned_potential": {"lattice_angstrom": [[11.361, 0.0, 0.0], [0.0, 11.361, 0.0], [0.0, 0.0, 31.618]], "sites_fractional": [["Ge", 0.9944, 0.0069, 0.442], ["Ge", 0.2061, 0.2039, 0.4626], ["Ge", 0.9896, 0.4833, 0.4444], ["Ge", 0.2962, 0.776, 0.4512], ["Ge", 0.5008, 0.9908, 0.4475], ["Ge", 0.7824, 0.2636, 0.4411], ["Ge", 0.5017, 0.5136, 0.4484], ["Ge", 0.7766, 0.7992, 0.457], ["Ge", 0.1333, 0.3626, 0.4075], ["Ge", 0.3642, 0.1251, 0.4104], ["Ge", 0.1341, 0.8724, 0.4081], ["Ge", 0.382, 0.6317, 0.4015], ["Ge", 0.6204, 0.3732, 0.4066], ["Ge", 0.8842, 0.1301, 0.3945], ["Ge", 0.6344, 0.8769, 0.4033], ["Ge", 0.8719, 0.6372, 0.4098], ["Ge", 0.0111, 0.258, 0.3564], ["Ge", 0.2508, 0.0003, 0.361], ["Ge", 0.0028, 0.7502, 0.3622], ["Ge", 0.2507, 0.4998, 0.3614], ["Ge", 0.4948, 0.247, 0.3623], ["Ge", 0.7506, 0.0018, 0.3573], ["Ge", 0.5069, 0.7544, 0.3582], ["Ge", 0.7478, 0.5042, 0.3625], ["Ge", 0.125, 0.125, 0.3144], ["Ge", 0.375, 0.375, 0.3144], ["Ge", 0.125, 0.625, 0.3144], ["Ge", 0.375, 0.875, 0.3144], ["Ge", 0.625, 0.125, 0.3144], ["Ge", 0.875, 0.375, 0.3144], ["Ge", 0.625, 0.625, 0.3144], ["Ge", 0.875, 0.875, 0.3144], ["Ge", 0.0, 0.0, 0.2695], ["Ge", 0.25, 0.25, 0.2695], ["Ge", 0.0, 0.5, 0.2695], ["Ge", 0.25, 0.75, 0.2695], ["Ge", 0.5, 0.0, 0.2695], ["Ge", 0.75, 0.25, 0.2695], ["Ge", 0.5, 0.5, 0.2695], ["Ge", 0.75, 0.75, 0.2695], ["Ge", 0.125, 0.375, 0.2246], ["Ge", 0.375, 0.125, 0.2246], ["Ge", 0.125, 0.875, 0.2246], ["Ge", 0.375, 0.625, 0.2246], ["Ge", 0.625, 0.375, 0.2246], ["Ge", 0.875, 0.125, 0.2246], ["Ge", 0.625, 0.875, 0.2246], ["Ge", 0.875, 0.625, 0.2246], ["Ge", 0.0, 0.25, 0.1797], ["Ge", 0.25, 0.0, 0.1797], ["Ge", 0.0, 0.75, 0.1797], ["Ge", 0.25, 0.5, 0.1797], ["Ge", 0.5, 0.25, 0.1797], ["Ge", 0.75, 0.0, 0.1797], ["Ge", 0.5, 0.75, 0.1797], ["Ge", 0.75, 0.5, 0.1797], ["Ge", 0.125, 0.125, 0.1347], ["Ge", 0.375, 0.375, 0.1347], ["Ge", 0.125, 0.625, 0.1347], ["Ge", 0.375, 0.875, 0.1347], ["Ge", 0.625, 0.125, 0.1347], ["Ge", 0.875, 0.375, 0.1347], ["Ge", 0.625, 0.625, 0.1347], ["Ge", 0.875, 0.875, 0.1347], ["Ge", 0.0024, 0.9974, 0.0887], ["Ge", 0.2535, 0.2493, 0.0908], ["Ge", 0.0012, 0.4998, 0.0881], ["Ge", 0.2504, 0.7499, 0.0882], ["Ge", 0.4976, 0.0035, 0.0869], ["Ge", 0.7492, 0.2498, 0.0883], ["Ge", 0.5024, 0.4963, 0.0903], ["Ge", 0.7497, 0.7513, 0.0892], ["Ge", 0.1343, 0.3746, 0.0458], ["Ge", 0.3717, 0.1323, 0.0419], ["Ge", 0.1311, 0.8774, 0.0415], ["Ge", 0.376, 0.6182, 0.0463], ["Ge", 0.6255, 0.3757, 0.043], ["Ge", 0.8753, 0.1238, 0.0448], ["Ge", 0.6277, 0.8789, 0.043], ["Ge", 0.8738, 0.625, 0.0438], ["Ge", 0.0206, 0.2361, 0.0048], ["Ge", 0.235, 0.0225, 0.9948], ["Ge", 0.9831, 0.7668, 0.0003], ["Ge", 0.2722, 0.48, 0.9983], ["Ge", 0.4829, 0.2749, 0.9966], ["Ge", 0.7698, 0.9864, 0.9968], ["Ge", 0.5181, 0.7277, 0.0043], ["Ge", 0.7311, 0.5193, 0.9984], ["O", 0.2085, 0.5147, 0.8555], ["Tm", 0.0233, 0.1057, 0.5528], ["O", 0.2661, 0.0501, 0.8561], ["O", 0.1091, 0.1531, 0.6088], ["Tm", 0.3594, 0.1366, 0.9053], ["O", 0.6969, 0.5641, 0.6115], ["Tm", 0.3298, 0.4081, 0.8934], ["Tm", 0.9455, 0.815, 0.6958], ["Tm", 0.6787, 0.5965, 0.5348], ["O", 0.3594, 0.2414, 0.5936], ["O", 0.5794, 0.9892, 0.7846], ["O", 0.6954, 0.18, 0.8421], ["O", 0.0727, 0.1075, 0.4785], ["O", 0.8882, 0.755, 0.6264], ["Tm", 0.0557, 0.1966, 0.9107], ["Zn", 0.2455, 0.541, 0.5024], ["Tm", 0.3884, 0.3607, 0.5433], ["O", 0.6395, 0.4972, 0.7613], ["O", 0.7466, 0.0139, 0.9426], ["Tm", 0.5296, 0.8768, 0.5384], ["O", 0.0066, 0.7735, 0.8639], ["O", 0.6853, 0.1651, 0.705], ["O", 0.3489, 0.7623, 0.72], ["O", 0.1074, 0.7305, 0.6812], ["Tm", 0.2567, 0.3801, 0.7273], ["O", 0.6983, 0.4451, 0.8669], ["Tm", 0.157, 0.8985, 0.8589], ["Tm", 0.6312, 0.5827, 0.9034], ["Tm", 0.4081, 0.8865, 0.7715], ["O", 0.0483, 0.992, 0.8077], ["O", 0.5789, 0.2616, 0.7745], ["Tm", 0.9313, 0.8272, 0.8018], ["Tm", 0.7616, 0.157, 0.6401], ["O", 0.2292, 0.2667, 0.9166], ["Tm", 0.6565, 0.8368, 0.8218], ["Tm", 0.7155, 0.836, 0.619], ["O", 0.4445, 0.5697, 0.8912], ["O", 0.9763, 0.3064, 0.9595], ["O", 0.3885, 0.391, 0.9744], ["O", 0.4062, 0.8778, 0.473], ["O", 0.5306, 0.2129, 0.9491], ["O", 0.2242, 0.4612, 0.5593], ["O", 0.6379, 0.4015, 0.5382], ["Tm", 0.1841, 0.6625, 0.7415], ["O", 0.721, 0.7956, 0.5088], ["Tm", 0.8927, 0.8812, 0.9072], ["O", 0.0678, 0.2399, 0.8389], ["O", 0.0184, 0.011, 0.8964], ["O", 0.2706, 0.7114, 0.5017], ["Tm", 0.5079, 0.1292, 0.7305], ["Zn", 0.9815, 0.8228, 0.581], ["Tm", 0.4817, 0.6057, 0.7359], ["Tm", 0.1759, 0.6164, 0.6392], ["O", 0.8508, 0.5289, 0.5388], ["O", 0.2273, 0.5443, 0.9489], ["Tm", 0.0873, 0.6261, 0.8998], ["O", 0.8167, 0.9035, 0.751], ["O", 0.2623, 0.2281, 0.5127], ["Tm", 0.8086, 0.5933, 0.7575], ["O", 0.0127, 0.9877, 0.7029], ["Zn", 0.3417, 0.6621, 0.9312], ["O", 0.5684, 0.7185, 0.569], ["Tm", 0.8513, 0.0739, 0.725], ["O", 0.7737, 0.19, 0.4899], ["O", 0.7581, 0.4803, 0.9462], ["O", 0.8809, 0.3766, 0.4644], ["O", 0.5669, 0.7568, 0.7619], ["O", 0.5801, 0.0212, 0.4941], ["O", 0.7655, 0.9666, 0.6644], ["Tm", 0.8467, 0.5708, 0.6495], ["O", 0.5207, 0.5041, 0.6795], ["O", 0.8636, 0.2225, 0.8927], ["O", 0.0789, 0.5387, 0.486], ["O", 0.9775, 0.4875, 0.8817], ["O", 0.6215, 0.2932, 0.6402], ["Tm", 0.6548, 0.8606, 0.7159], ["O", 0.8192, 0.1729, 0.5734], ["O", 0.989, 0.7081, 0.7538], ["O", 0.221, 0.3166, 0.6634], ["O", 0.2635, 0.5384, 0.6912], ["Tm", 0.6778, 0.1594, 0.908], ["O", 0.3896, 0.4602, 0.484], ["O", 0.5279, 0.0407, 0.8852], ["Tm", 0.7129, 0.3537, 0.8098], ["O", 0.1592, 0.9652, 0.5578], ["Zn", 0.8474, 0.3961, 0.9017], ["O", 0.0058, 0.3244, 0.5524], ["Tm", 0.1797, 0.1239, 0.7986], ["O", 0.8745, 0.2, 0.774], ["Tm", 0.3806, 0.8644, 0.664], ["Tm", 0.3335, 0.6571, 0.8338], ["Tm", 0.4795, 0.8657, 0.8991], ["Tm", 0.2837, 0.0711, 0.5939], ["O", 0.7847, 0.7087, 0.8088], ["Tm", 0.0513, 0.4247, 0.8248], ["Tm", 0.9573, 0.3366, 0.7341], ["O", 0.9235, 0.2055, 0.6784], ["O", 0.489, 0.9567, 0.7073], ["Tm", 0.7609, 0.0278, 0.5278], ["O", 0.6182, 0.624, 0.9791], ["O", 0.3424, 0.5559, 0.7753], ["O", 0.3276, 0.7164, 0.6185], ["O", 0.6532, 0.9642, 0.5769], ["O", 0.1125, 0.1197, 0.9801], ["O", 0.8822, 0.4348, 0.79], ["O", 0.6035, 0.6035, 0.4732], ["Tm", 0.0262, 0.5308, 0.5524], ["O", 0.1364, 0.2226, 0.7396], ["O", 0.8757, 0.8747, 0.9828], ["Tm", 0.1183, 0.1243, 0.6794], ["O", 0.5674, 0.7857, 0.6573], ["O", 0.8738, 0.9314, 0.4686], ["O", 0.8232, 0.4449, 0.7014], ["O", 0.4565, 0.812, 0.8358], ["O", 0.8142, 0.9389, 0.8474], ["O", 0.7828, 0.6982, 0.6984], ["O", 0.3924, 0.9236, 0.5793], ["Tm", 0.5059, 0.6271, 0.6246], ["Tm", 0.8925, 0.1136, 0.8351], ["O", 0.0075, 0.7301, 0.9476], ["O", 0.2314, 0.7878, 0.7995], ["Tm", 0.8205, 0.3331, 0.5339], ["O", 0.1035, 0.4595, 0.7572], ["O", 0.6408, 0.7699, 0.8896], ["O", 0.2527, 0.752, 0.89], ["O", 0.2708, 0.0184, 0.6572], ["O", 0.4329, 0.2919, 0.7093], ["Zn", 0.6284, 0.4086, 0.5981], ["O", 0.425, 0.2725, 0.8625], ["Tm", 0.5169, 0.1406, 0.8229], ["Tm", 0.25, 0.804, 0.5612], ["Tm", 0.6326, 0.3653, 0.7103], ["O", 0.4422, 0.7742, 0.9585], ["Tm", 0.4143, 0.3465, 0.6463], ["O", 0.4548, 0.4656, 0.5944], ["O", 0.3602, 0.0819, 0.7751], ["O", 0.9121, 0.9567, 0.559], ["Tm", 0.1323, 0.3381, 0.604], ["O", 0.0251, 0.4958, 0.6228], ["O", 0.0967, 0.7016, 0.5755], ["O", 0.3062, 0.9923, 0.9472]]}, "structure_after_r2scan": {"lattice_angstrom": [[11.361, 0.0, 0.0], [0.0, 11.361, 0.0], [0.0, 0.0, 31.618]], "sites_fractional": [["Ge", 0.9937, 0.0031, 0.4403], ["Ge", 0.2029, 0.2008, 0.4605], ["Ge", 0.9854, 0.481, 0.4436], ["Ge", 0.2945, 0.7706, 0.4498], ["Ge", 0.497, 0.9877, 0.4463], ["Ge", 0.78, 0.26, 0.4399], ["Ge", 0.4974, 0.5106, 0.4486], ["Ge", 0.7747, 0.7983, 0.4554], ["Ge", 0.1279, 0.3607, 0.4072], ["Ge", 0.3612, 0.1223, 0.4097], ["Ge", 0.1336, 0.869, 0.4074], ["Ge", 0.382, 0.6278, 0.4006], ["Ge", 0.6188, 0.3727, 0.4072], ["Ge", 0.8826, 0.1279, 0.3938], ["Ge", 0.632, 0.8766, 0.4027], ["Ge", 0.8706, 0.6355, 0.4098], ["Ge", 0.0092, 0.2562, 0.3555], ["Ge", 0.2497, 0.9981, 0.3601], ["Ge", 0.0008, 0.7482, 0.3614], ["Ge", 0.249, 0.4973, 0.3607], ["Ge", 0.4941, 0.2471, 0.3619], ["Ge", 0.749, 0.0002, 0.3565], ["Ge", 0.5056, 0.7533, 0.3575], ["Ge", 0.7463, 0.503, 0.3623], ["Ge", 0.125, 0.125, 0.3144], ["Ge", 0.375, 0.375, 0.3144], ["Ge", 0.125, 0.625, 0.3144], ["Ge", 0.375, 0.875, 0.3144], ["Ge", 0.625, 0.125, 0.3144], ["Ge", 0.875, 0.375, 0.3144], ["Ge", 0.625, 0.625, 0.3144], ["Ge", 0.875, 0.875, 0.3144], ["Ge", 0.0, 0.0, 0.2695], ["Ge", 0.25, 0.25, 0.2695], ["Ge", 0.0, 0.5, 0.2695], ["Ge", 0.25, 0.75, 0.2695], ["Ge", 0.5, 0.0, 0.2695], ["Ge", 0.75, 0.25, 0.2695], ["Ge", 0.5, 0.5, 0.2695], ["Ge", 0.75, 0.75, 0.2695], ["Ge", 0.125, 0.375, 0.2246], ["Ge", 0.375, 0.125, 0.2246], ["Ge", 0.125, 0.875, 0.2246], ["Ge", 0.375, 0.625, 0.2246], ["Ge", 0.625, 0.375, 0.2246], ["Ge", 0.875, 0.125, 0.2246], ["Ge", 0.625, 0.875, 0.2246], ["Ge", 0.875, 0.625, 0.2246], ["Ge", 0.0, 0.25, 0.1797], ["Ge", 0.25, 0.0, 0.1797], ["Ge", 0.0, 0.75, 0.1797], ["Ge", 0.25, 0.5, 0.1797], ["Ge", 0.5, 0.25, 0.1797], ["Ge", 0.75, 0.0, 0.1797], ["Ge", 0.5, 0.75, 0.1797], ["Ge", 0.75, 0.5, 0.1797], ["Ge", 0.125, 0.125, 0.1347], ["Ge", 0.375, 0.375, 0.1347], ["Ge", 0.125, 0.625, 0.1347], ["Ge", 0.375, 0.875, 0.1347], ["Ge", 0.625, 0.125, 0.1347], ["Ge", 0.875, 0.375, 0.1347], ["Ge", 0.625, 0.625, 0.1347], ["Ge", 0.875, 0.875, 0.1347], ["Ge", 0.9997, 0.9986, 0.089], ["Ge", 0.2514, 0.2509, 0.0915], ["Ge", 0.9997, 0.501, 0.0893], ["Ge", 0.2479, 0.7514, 0.089], ["Ge", 0.4965, 0.0037, 0.0881], ["Ge", 0.7483, 0.2497, 0.0892], ["Ge", 0.5006, 0.4974, 0.091], ["Ge", 0.7479, 0.7525, 0.09], ["Ge", 0.1298, 0.3749, 0.0466], ["Ge", 0.368, 0.1309, 0.0434], ["Ge", 0.1253, 0.8756, 0.042], ["Ge", 0.3732, 0.6198, 0.0474], ["Ge", 0.6226, 0.3748, 0.0444], ["Ge", 0.8722, 0.1246, 0.0446], ["Ge", 0.6247, 0.8789, 0.0438], ["Ge", 0.8705, 0.6249, 0.0452], ["Ge", 0.017, 0.2375, 0.0052], ["Ge", 0.2279, 0.0228, 0.9978], ["Ge", 0.9751, 0.7661, 0.0017], ["Ge", 0.2689, 0.481, 0.0007], ["Ge", 0.478, 0.2742, 0.9992], ["Ge", 0.7652, 0.9852, 0.9977], ["Ge", 0.5164, 0.7265, 0.0058], ["Ge", 0.7286, 0.518, 0.0008], ["O", 0.204, 0.5072, 0.8588], ["Tm", 0.0161, 0.0958, 0.553], ["O", 0.2522, 0.0495, 0.8595], ["O", 0.1034, 0.1414, 0.6085], ["Tm", 0.3543, 0.1302, 0.9075], ["O", 0.6946, 0.5439, 0.6099], ["Tm", 0.3275, 0.4038, 0.8965], ["Tm", 0.9406, 0.801, 0.6956], ["Tm", 0.6803, 0.5882, 0.5359], ["O", 0.3364, 0.2421, 0.5922], ["O", 0.5727, 0.9807, 0.7857], ["O", 0.6908, 0.1738, 0.8425], ["O", 0.0727, 0.1025, 0.4766], ["O", 0.8807, 0.743, 0.6259], ["Tm", 0.0533, 0.1862, 0.9107], ["Zn", 0.241, 0.5348, 0.4992], ["Tm", 0.3842, 0.356, 0.5413], ["O", 0.6336, 0.486, 0.7616], ["O", 0.7301, 0.0128, 0.9447], ["Tm", 0.5273, 0.8661, 0.5366], ["O", 0.9984, 0.7659, 0.8661], ["O", 0.6783, 0.1567, 0.7043], ["O", 0.3388, 0.754, 0.7222], ["O", 0.1019, 0.7123, 0.6821], ["Tm", 0.2497, 0.366, 0.7276], ["O", 0.6901, 0.4283, 0.8715], ["Tm", 0.1491, 0.8926, 0.8621], ["Tm", 0.6339, 0.5774, 0.9052], ["Tm", 0.4011, 0.8766, 0.7735], ["O", 0.0426, 0.9825, 0.8098], ["O", 0.5731, 0.2521, 0.7747], ["Tm", 0.9294, 0.8172, 0.8021], ["Tm", 0.7528, 0.1429, 0.6396], ["O", 0.2263, 0.2625, 0.92], ["Tm", 0.6546, 0.8281, 0.8199], ["Tm", 0.709, 0.8287, 0.6173], ["O", 0.4445, 0.5689, 0.8952], ["O", 0.9756, 0.305, 0.9592], ["O", 0.3841, 0.3907, 0.9781], ["O", 0.4035, 0.8725, 0.4702], ["O", 0.5239, 0.213, 0.9517], ["O", 0.2227, 0.4566, 0.5559], ["O", 0.6358, 0.3943, 0.5354], ["Tm", 0.1778, 0.6516, 0.7441], ["O", 0.7193, 0.7913, 0.5069], ["Tm", 0.8763, 0.8679, 0.9061], ["O", 0.0612, 0.2329, 0.84], ["O", 0.0069, 0.0009, 0.8987], ["O", 0.2676, 0.7063, 0.5001], ["Tm", 0.5027, 0.1179, 0.7307], ["Zn", 0.9761, 0.8115, 0.5812], ["Tm", 0.4675, 0.594, 0.7354], ["Tm", 0.1768, 0.599, 0.6411], ["O", 0.8514, 0.5196, 0.5367], ["O", 0.2234, 0.5441, 0.952], ["Tm", 0.0809, 0.6192, 0.9019], ["O", 0.8094, 0.8884, 0.7514], ["O", 0.2631, 0.2221, 0.5098], ["Tm", 0.8028, 0.583, 0.7576], ["O", 0.0064, 0.9744, 0.7033], ["Zn", 0.338, 0.6637, 0.9331], ["O", 0.5818, 0.7182, 0.572], ["Tm", 0.8423, 0.0604, 0.7252], ["O", 0.7728, 0.184, 0.4881], ["O", 0.7579, 0.476, 0.9492], ["O", 0.877, 0.3737, 0.4629], ["O", 0.5576, 0.7447, 0.7626], ["O", 0.576, 0.0155, 0.4929], ["O", 0.7577, 0.9564, 0.6647], ["Tm", 0.8435, 0.5574, 0.6489], ["O", 0.5188, 0.4925, 0.6787], ["O", 0.8598, 0.2142, 0.8952], ["O", 0.0738, 0.5367, 0.485], ["O", 0.9689, 0.4833, 0.8816], ["O", 0.6083, 0.2774, 0.6384], ["Tm", 0.6478, 0.8441, 0.7153], ["O", 0.8181, 0.1628, 0.5717], ["O", 0.9837, 0.696, 0.7544], ["O", 0.2134, 0.3128, 0.6635], ["O", 0.2717, 0.5301, 0.6946], ["Tm", 0.671, 0.1646, 0.9085], ["O", 0.3804, 0.4495, 0.48], ["O", 0.5245, 0.0412, 0.8873], ["Tm", 0.7033, 0.3494, 0.8107], ["O", 0.1523, 0.9547, 0.558], ["Zn", 0.8462, 0.3876, 0.9039], ["O", 0.0059, 0.3141, 0.5507], ["Tm", 0.1713, 0.1148, 0.7992], ["O", 0.8695, 0.1873, 0.7739], ["Tm", 0.3724, 0.8518, 0.6658], ["Tm", 0.3298, 0.6521, 0.8371], ["Tm", 0.4991, 0.8626, 0.9019], ["Tm", 0.2796, 0.0604, 0.593], ["O", 0.7819, 0.697, 0.8096], ["Tm", 0.0468, 0.4181, 0.8255], ["Tm", 0.9502, 0.3242, 0.7347], ["O", 0.9165, 0.1901, 0.6782], ["O", 0.4811, 0.9433, 0.7091], ["Tm", 0.7559, 0.0214, 0.527], ["O", 0.6163, 0.6222, 0.9814], ["O", 0.3353, 0.5522, 0.7791], ["O", 0.3257, 0.7033, 0.6186], ["O", 0.6456, 0.9609, 0.5756], ["O", 0.1056, 0.1171, 0.9826], ["O", 0.8753, 0.423, 0.7907], ["O", 0.5849, 0.6051, 0.4775], ["Tm", 0.0264, 0.5222, 0.5525], ["O", 0.128, 0.2117, 0.7393], ["O", 0.8691, 0.8734, 0.9835], ["Tm", 0.1078, 0.1127, 0.6789], ["O", 0.5607, 0.775, 0.6577], ["O", 0.873, 0.9281, 0.4669], ["O", 0.8177, 0.4329, 0.7014], ["O", 0.4594, 0.8049, 0.8404], ["O", 0.8087, 0.9312, 0.8463], ["O", 0.7783, 0.6846, 0.698], ["O", 0.3872, 0.912, 0.5764], ["Tm", 0.5065, 0.6158, 0.6246], ["Tm", 0.8834, 0.1071, 0.8359], ["O", 0.9956, 0.7178, 0.9504], ["O", 0.2287, 0.782, 0.8026], ["Tm", 0.8206, 0.3249, 0.5329], ["O", 0.0988, 0.4503, 0.758], ["O", 0.6591, 0.7676, 0.8932], ["O", 0.2393, 0.7423, 0.8927], ["O", 0.2653, 0.0078, 0.6562], ["O", 0.4257, 0.2818, 0.7096], ["Zn", 0.6213, 0.3902, 0.5955], ["O", 0.4211, 0.2671, 0.8651], ["Tm", 0.5105, 0.1333, 0.8233], ["Tm", 0.244, 0.7922, 0.5614], ["Tm", 0.6288, 0.3551, 0.7106], ["O", 0.4417, 0.7744, 0.9601], ["Tm", 0.4102, 0.338, 0.6465], ["O", 0.4521, 0.4561, 0.5931], ["O", 0.354, 0.0731, 0.7774], ["O", 0.9036, 0.9443, 0.5589], ["Tm", 0.1381, 0.3241, 0.6015], ["O", 0.0247, 0.4837, 0.622], ["O", 0.0924, 0.6912, 0.5769], ["O", 0.299, 0.9898, 0.951]]}, "definitions": "The barrier for holes is the channel's valence edge less the insulator's, and that for electrons is the insulator's conduction edge less the channel's. By our own rule, the glass's valence edge passes over one filled level for every 20 anions, which in oxides usually puts it 0.2 to 0.7 eV under the highest, and with nitrogen can put it further. Its conduction edge passes over up to as many empty levels that are spread over fewer than ten atoms.", "run_times": ["r²SCAN and HSE06 on the channel's crystal in our DFT code (8 atoms): 44 s on 16 vCPUs (Intel Xeon).", "melt, quench and vibrations of the glass with PET-MAD, 6 runs (98 atoms): 1,172 to 2,228 s each on 4 vCPUs (AMD EPYC, Intel Xeon).", "r²SCAN relaxation of the glass in our DFT code, 6 runs (98 atoms): 175 to 570 s each on 16 vCPUs (AMD EPYC, Intel Xeon).", "levels of the glass in our DFT code, once with HSE06 and twice with dielectric-dependent PBE0, 6 runs (98 atoms): 226 to 388 s each on 16 vCPUs (AMD EPYC, Intel Xeon).", "melt and quench of the insulator on the channel with PET-MAD, 10 runs (229 atoms): 565 to 1,165 s each on 16 vCPUs (AMD EPYC, Intel Xeon).", "r²SCAN relaxation of the stack in our DFT code, 10 runs (229 atoms): 271 to 561 s each on 16 vCPUs (AMD EPYC, Intel Xeon)."]}